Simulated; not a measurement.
{"formula": "BaB2Se4", "space_group": "Cc", "property": "point defect", "of": {"defect": "interstitial Se"}, "method": {"name": "HSE06 supercell at one k-point, with the atoms held where r²SCAN+rVV10 left them after a search in PBEsol, and corrected for its size", "program": "VASP 6.6.1, with our DFT code for the band gap and the permittivities, and pydefect 0.10.1 for the correction", "known_error": "This sort of defect wasn't checked systematically, but donors' levels deeper than 0.1 eV were 0.3 eV from measured ones on average, and anion vacancies' 0.5 eV; it binds localised holes less deeply than our study in r²SCAN, by up to 2 eV in the widest gaps."}, "notes": ["Charges from +2 to −2 were calculated, in a supercell of 56 atoms whose images lie 11.7 Å apart. There, at one mean-value k-point, away from Γ, VASP relaxed 17 defect structures with PBEsol, and then, with r²SCAN+rVV10, the best at each charge that the defect held. A relaxation stops, often at its first step in the second functional, once it is predicted to gain under 4 meV more in the first or 8 meV in the second, and that gain is counted. One that runs out of steps may have up to 50 meV left. The size correction (after Kumagai and Oba) uses a static permittivity of 9.0 to 10.7 by axis.", "VASP then ran HSE06 on six of the defect's structures and on the perfect cell, with the atoms held. Those are the states that were stable in r²SCAN or might become so, and the hybrid hasn't tested any other charge. The valence-band top is the perfect cell's highest level, moved by r²SCAN's step from its k-point to the true top, and the gap of 2.9 eV is HSE06's by our DFT code.", "Each charge's spin was chosen at a k-point that splits degenerate levels, and in PBEsol unless another came close there, so a higher one may be the true one. Only its likeliest places were calculated, so a lower one may have been missed. Only the nearest neighbours are listed, so longer bonds may be left out.", "The remaining notes are on the crystal's structure and ground state.", "The gap in r²SCAN+rVV10 is typically 20 to 30% too narrow, by our tests."], "caution": "Some of these results are doubtful; see the notes after them.", "values": {"host_band_gap_eV": 2.92, "stable_charges": [2, 0, -1, -2], "transition_levels": [{"charges": "+2/0", "above_valence_band_eV": 0.52, "below_conduction_band_eV": 2.41}, {"charges": "0/-1", "above_valence_band_eV": 2.25, "below_conduction_band_eV": 0.67}, {"charges": "-1/-2", "above_valence_band_eV": 2.37, "below_conduction_band_eV": 0.55}]}, "structure": {"cell": {"a": 6.927, "b": 16.517, "c": 6.38, "beta": 112.34}, "sites": [["Ba", "4a", 0, 0.1556, 0], ["B", "4a", 0.0821, 0.4798, 0.9101], ["B", "4a", 0.3109, 0.1352, 0.588], ["Se", "4a", 0.105, 0.2191, 0.5301], ["Se", "4a", 0.2712, 0.4854, 0.7311], ["Se", "4a", 0.3088, 0.0475, 0.7906], ["Se", "4a", 0.4904, 0.1399, 0.4133]], "relaxed_in": "r²SCAN+rVV10", "starting_structure": "a guess, made by putting other elements into another crystal's structure, and relaxing or resizing it with learned potentials"}, "ground_state": {"method": "r²SCAN+rVV10", "program": "our DFT code", "energy_above_hull_meV_per_atom": 0, "magnetic_order": "none"}, "notes_on_the_results": {"notes": ["As the Fermi level rises through the gap, the defect's charge goes from +2 to 0, then −1, then −2. (+2/0) lies 0.52 eV above the valence-band top and 2.41 eV below the conduction-band bottom. It takes more than one electron at once (negative U), and there the charge +1 lies 0.28 eV higher. (0/−1) lies 2.25 eV above the valence-band top and 0.67 eV below the conduction-band bottom. (−1/−2) lies 2.37 eV above the valence-band top and 0.55 eV below the conduction-band bottom.", "Counting from the valence-band top, the study from r²SCAN+rVV10's energies, in the same gap, has (+2/0) at 0.52 eV; (0/−1) unsettled at 2.15 eV; (−1/−2) at 2.40 eV. That study's energy at a charge of −1 isn't plain r²SCAN's, whose self-interaction tends to spread a carrier. The trapped hole's energy is taken from its orbital, as calculated in the same structure without that carrier.", "At a charge of −2, it has 1 B at 1.99 Å, and one Se atom has moved 1.2 Å away from it. At a charge of −1, with one unpaired electron and 78% of the atoms' spin on two Se, it has 1 B at 2.05 Å, and one Se atom has moved 0.9 Å away from it. At a charge of 0, it has 1 B at 2.06 Å and 1 Se at 2.47 Å. At a charge of +2, it has 2 Se at 2.43 to 2.54 Å.", "With self-interaction taken out, the study in r²SCAN traps a hole 2.40 eV from the valence-band top, at a charge of −1. Methods can differ by half an eV or more on such a carrier, even on one structure.", "The charge −1 is stable by only 0.06 eV, which is within this method's error, so it may not be stable at all. HSE06 often makes so wide a gap too narrow, by a few tenths of an eV or, in the widest, by over 2 eV, so levels may lie further from one edge or both than is given, and one just inside the true gap may be missed."]}, "run_times": {"this_property": ["Our DFT code, r²SCAN single point, 2 runs (14 atoms): 16 s (32 k-points) and 33 s (120 k-points) on 4 vCPUs (AMD EPYC).", "Our DFT code, r²SCAN single point with band energies (14 atoms, 32 k-points, bands at 80 k-points): 21 s on 16 vCPUs (AMD EPYC).", "Our DFT code, r²SCAN single point with band energies, 2 runs (14 atoms, 32 k-points): 22 s (bands at 15 k-points) and 26 s (bands at 25 k-points) on 4 vCPUs (AMD EPYC).", "Our DFT code, HSE06 single point with band energies (14 atoms, 32 k-points, bands at 3 k-points): 2.9 min on 16 vCPUs (AMD EPYC).", "Our DFT code, r²SCAN single point with band energies (14 atoms, 60 k-points, bands at 4 k-points): 22 s on 4 vCPUs (AMD EPYC).", "Our DFT code, r²SCAN DFPT Γ-point phonons, permittivity and Born charges with their ground state (14 atoms, 48 k-points, further k-points of its own for the field's response): 75 s on 16 vCPUs (AMD EPYC).", "pydefect, finite-size charge corrections, 28 runs: 2 to 5 s each on 4 vCPUs, summing to 70 s.", "Its runs, timed or not, include those on the perfect crystal, and the semilocal search for the defect's structures."]}}